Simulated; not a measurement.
{"formula": "CsNbB2O6", "space_group": "Pmn2_1", "property": "Pockels effect", "method": {"name": "r²SCAN perturbation theory for χ⁽²⁾, the Raman tensors, the Born charges and the vibrations at Γ, in a clamped cell at 0 K and at low optical frequency", "program": "The DFT code, with our own scripts for combining those by Veithen, Gonze and Ghosez's formula", "known_error": "In our tests on ten bulk crystals with gaps over 1.5 eV in r²SCAN, a main entry was typically 16% from the measured one and 0.6 to 1.3 times it, but three or four times off against films of AlN and GaN, and other entries were rougher."}, "notes": ["r is in Voigt's notation, with x, y and z along a, b and c. Symmetry gives the entries that aren't listed, and all change sign in the inverted crystal.", "Each largest value is over all polarisations of the light and directions of the field. The field's sense, which isn't given, is the one that makes r positive, and its parts' signs follow that.", "A field E changes the refractive index n by −n³rE/2.", "The remaining notes are on the crystal's structure and ground state.", "In a wide-gap oxide of Ti, V, Nb, Ta, Mo or W, the gap in r²SCAN is typically 0 to 15% below the measured edge of absorption, by our tests."], "structure": {"cell": {"a": 7.579, "b": 3.996, "c": 9.766}, "sites": [["Cs", "2a", 0, 0.0305, 0], ["Nb", "2a", 0, 0.3859, 0.3897], ["B", "4b", 0.1632, 0.5111, 0.678], ["O", "2a", 0, 0.5346, 0.7439], ["O", "2a", 0, 0.937, 0.3889], ["O", "4b", 0.1765, 0.4408, 0.5429], ["O", "4b", 0.191, 0.4346, 0.2551]], "relaxed_in": "r²SCAN", "starting_structure": "a measured one from the Crystallography Open Database"}, "values": {"largest_r_pm_per_V": 2.25, "largest_n3r_pm_per_V": 13.8, "largest_n3r_over_the_permittivity_along_the_field_pm_per_V": 1.31, "of_the_largest_r": {"light_polarised": "along c", "field": "along c", "electrons_part_pm_per_V": 0.46, "ions_part_pm_per_V": 1.78, "clamped_permittivity_along_the_field": 10.6, "vibrations_that_give_most": [{"frequency_cm-1": 346, "part_pm_per_V": 1.25, "kinetic_energy": "88% on O and 11% on Nb"}, {"frequency_cm-1": 76, "part_pm_per_V": 0.96, "kinetic_energy": "36% on Cs, 33% on Nb and 29% on O"}]}, "r_pm_per_V": {"r33": -2.25, "r13": 1.63, "r51": -0.75, "r23": 0.65, "r42": -0.07}, "electrons_parts_pm_per_V": {"r33": -0.46, "r13": 0.16, "r51": 0.15, "r23": 0.02, "r42": 0.02}, "ions_parts_pm_per_V": {"r33": -1.78, "r13": 1.47, "r51": -0.9, "r23": 0.62, "r42": -0.09}, "refractive_indices_for_light_polarised": {"along a": 1.803, "along b": 1.758, "along c": 1.833}}, "ground_state": {"method": "r²SCAN", "program": "dft", "energy_above_hull_meV_per_atom": 0, "magnetic_order": "none"}, "notes_on_the_results": {"notes": ["The electrons' response keeps r²SCAN's own gap, which is about 3.8 eV on its k-mesh, though a mesh can miss the band edges. The cell is clamped, as above its acoustic resonances, so the part that a piezoelectric strain adds is left out.", "The product n³r is largest for about the same light and field as r.", "The ratio of n³r to the clamped permittivity along the field is largest for about the same light and field as r."]}, "run_times": {"this_property": ["r²SCAN DFPT Raman tensors and χ⁽²⁾ with their ground state (20 atoms, 16 k-points, 84-point k-mesh for the density and further k-points of its own for the field's response): 2.2 min on 16 vCPUs (Intel Xeon).", "r²SCAN DFPT Γ-point phonons, permittivity and Born charges with their ground state (20 atoms, 36 k-points, further k-points of its own for the field's response): 57 s on 16 vCPUs (AMD EPYC).", "Together these used 51 vCPU-minutes."]}}